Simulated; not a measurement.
{"formula": "HoPt3", "space_group": "Pm-3m", "property": "relaxed structure and ground state", "method": {"name": "PBE", "program": "VASP 6.6.1", "in_general": "The crystal is relaxed with density functional theory in VASP, a plane-wave PAW code, using PBE, a GGA functional, with spin. DFT starts from a learned potential's guess (PET-MAD or PET-OMat) where that lies near the starting structure, and from the starting structure too where the guess goes far. A few collinear magnetic orders are tried wherever a moment survives, and the relaxation keeps the starting symmetry unless such an order lowers it. All this is at 0 K, for perfectly ordered crystals, without zero-point energy, spin–orbit coupling, a Hubbard U or long-range dispersion forces. VASP gives the energies, forces and stresses, and our own optimiser moves the atoms and the cell, with the stress corrected for the finite cutoff.", "caveats": ["Holding 4f in the core can leave false steps in formation energy against La and Lu, which keep it in the valence. We haven't measured them in PBE. A frozen 4f shell overstates the lanthanides' contraction. In our r²SCAN tests against measured cells, insulators' volumes were typically 2% too large with Pr or Nd and 1 to 2% too small with Dy to Tm, against 0.5% too large with Y, La or Lu.", "Our PAW files hold the 4f electrons of Ho in the core, as those of a trivalent ion, so its 4f moments and levels are left out unless a method treats that shell by name."]}, "notes": ["Ho is calculated as trivalent, with its 4f electrons held in the core, so their moment and levels are left out.", "Holding 4f in the core can leave false steps in formation energy against La and Lu, which keep it in the valence. We haven't measured them in PBE. A frozen 4f shell overstates the lanthanides' contraction. In our r²SCAN tests against measured cells, insulators' volumes were typically 2% too large with Pr or Nd and 1 to 2% too small with Dy to Tm, against 0.5% too large with Y, La or Lu."], "structure": {"cell": {"a": 4.108}, "sites": [["Ho", "1a", 0, 0, 0], ["Pt", "3c", 0, 0.5, 0.5]], "relaxed_in": "PBE", "starting_structure": "a measured one from the Crystallography Open Database", "before_relaxation": {"space_group": "Pm-3m", "cell": {"a": 4.058}, "sites": [["Ho", "1a", 0, 0, 0], ["Pt", "3c", 0, 0.5, 0.5]]}}, "values": {"volume_Å3_per_atom": 17.34, "density_g_per_cm3": 17.96, "formation_energy_eV_per_atom": -1.033, "band_gap_eV": 0.0, "magnetic_order_without_4f_moments": "none"}, "measured": ["Measured at an unlisted temperature: a = 4.058 Å (Moriarty et al., Acta Crystallographica 19, 285, 1965; COD 2310228). The relaxed volume is 3.7% larger."], "notes_on_the_results": {"notes": ["Relaxed HoPt₃: space group Pm-3m, 4 atoms in the primitive cell, 17.34 Å³ per atom, 17.96 g/cm³", "Neighbours: Ho has 12 Pt at 2.91 Å [cuboctahedron]. Pt has 4 Ho at 2.91 Å and 8 Pt at 2.91 Å [cuboctahedron].", "Formation energy: −1.033 eV per atom, from hcp Ho (space group P6_3/mmc) and fcc Pt (space group Fm-3m).", "Magnetism: no moments. No lower state came from starting with parallel spins. Ho's 4f moment is left out, since its 4f electrons are held in the core.", "Band gap (PBE): none, so it is a metal. The density of states at the Fermi level, averaged over about 0.1 eV, is 0.79 per eV per atom."]}, "run_times": {"this_calculation": ["VASP, PBE single point, 3 runs (4 atoms, light settings): from 9 s (500 k-points) to 14 s (500 k-points, spin-polarised) on 16 vCPUs, summing to 37 s.", "The learned potential PET-OMat, finite-difference Hessian to precondition DFT's relaxation, 2 runs (4 atoms): 7 to 9 s each on 4 vCPUs (AMD EPYC).", "VASP, PBE relaxation, 2 runs (4 atoms, 2 steps): 31 s (1,458 k-points) and 35 s (250 k-points) on 16 vCPUs.", "VASP, PBE single point with band energies (4 atoms, 686 k-points, bands at 78 k-points): 26 s on 16 vCPUs (AMD EPYC).", "Together these used 35 vCPU-minutes."]}}